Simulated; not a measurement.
{"formula": "MgAgSb", "space_group": "F-43m", "property": "Seebeck coefficient against doping and temperature", "of": {"carriers": "holes"}, "method": {"name": "Boltzmann equation at a constant relaxation time, on r²SCAN's bands with spin–orbit coupling and without rVV10", "program": "The DFT code and BoltzTraP2 26.3.1", "known_error": "In our tests on six undoped semimetals at 300 K, it had the wrong sign in four, and missed the measured coefficients by 9 to 177 μV/K. In later tests with the DFT code on ScAs and WSi₂, whose bands overlap by over 1 eV, it had the right signs, and missed their small coefficients by up to 7 μV/K. Our only test on a doped crystal whose bands overlap by over 0.1 eV in r²SCAN was Cu₃SbSe₄, which is really a semiconductor, and there it missed measured coefficients by up to 340 μV/K."}, "notes": ["BoltzTraP2 interpolated the bands from 606 k-points that symmetry leaves distinct, and misses further points near the edges by about 1 meV.", "Each mass is that of one parabolic band with as many holes and the same conductivity or Seebeck coefficient. Those are of the holes alone, and count the undoped crystal's own among them.", "While one sign of carrier conducts, the coefficient depends on how the relaxation time changes with energy, and not on its length. The second set of values has scattering in proportion to the density of states, which in doped crystals missed measurements by more, nearly always falling short, and sometimes had the wrong sign. Among undoped semimetals it had the measured sign in CoSi, NbP, NbAs, TaAs and ScAs, but on r²SCAN's bands not in Fe₂VAl.", "Doping only moves the Fermi level in the static crystal's bands, which is crude at 10²¹ per cm³. Phonon drag and polarons are left out, and whether the crystal can be so doped or so heated isn't calculated."], "caution": "Some of these results are doubtful; see the notes after them.", "values": {"net_doping_per_cm3": [1e+18, 1e+19, 1e+20, 1e+21], "seebeck_coefficient_microvolt_per_K": {"300 K": [0, 1, 2, 8], "600 K": [0, 0, 2, 16], "900 K": [0, 0, 3, 23]}, "seebeck_coefficient_with_scattering_by_density_of_states_microvolt_per_K": {"300 K": [-7, -7, -4, 7], "600 K": [-7, -6, -5, 14], "900 K": [-6, -6, -4, 18]}, "conductivity_over_relaxation_time_1e18_per_ohm_m_s": {"300 K": [110, 110, 110, 120], "600 K": [110, 110, 110, 120], "900 K": [110, 110, 110, 130]}, "undoped_seebeck_coefficient_microvolt_per_K": {"300 K": 0, "600 K": 0, "900 K": 0}, "undoped_seebeck_coefficient_with_scattering_by_density_of_states_microvolt_per_K": {"300 K": -7, "600 K": -7, "900 K": -6}, "undoped_conductivity_over_relaxation_time_1e18_per_ohm_m_s": {"300 K": 110, "600 K": 110, "900 K": 110}, "undoped_carriers_of_each_sign_per_cm3": {"300 K": 5.8e+20, "600 K": 6e+20, "900 K": 6.3e+20}, "fermi_level_below_the_valence_band_top_eV": {"300 K": [0.52, 0.52, 0.53, 0.7], "600 K": [0.51, 0.52, 0.53, 0.7], "900 K": [0.51, 0.51, 0.53, 0.7]}, "conductivity_mass_in_electron_masses": {"300 K": [0.31, 0.31, 0.31, 0.34], "600 K": [0.31, 0.31, 0.31, 0.34], "900 K": [0.32, 0.32, 0.32, 0.34]}, "seebeck_mass_in_electron_masses": {"300 K": [0.69, 0.69, 0.72, 0.77], "600 K": [0.68, 0.69, 0.7, 0.78], "900 K": [0.69, 0.69, 0.7, 0.78]}, "highest_power_factor_over_relaxation_time_1e10_W_per_m_K2_s": {"300 K": 0.7, "600 K": 3.0, "900 K": 6.9}, "doping_at_that_power_factor_per_cm3": {"300 K": 1e+21, "600 K": 1e+21, "900 K": 1e+21}, "seebeck_coefficient_at_that_power_factor_microvolt_per_K": {"300 K": 8, "600 K": 16, "900 K": 23}, "overlap_of_these_bands_eV": 0.88}, "structure": {"cell": {"a": 6.484}, "sites": [["Mg", "4a", 0, 0, 0], ["Ag", "4c", 0.25, 0.25, 0.25], ["Sb", "4b", 0.5, 0.5, 0.5]], "relaxed_in": "r²SCAN+rVV10", "starting_structure": "a measured one from the Crystallography Open Database"}, "ground_state": {"method": "r²SCAN+rVV10", "program": "dft", "energy_above_hull_meV_per_atom": 20, "magnetic_order": "none"}, "notes_on_the_results": {"notes": ["The undoped crystal's own electrons and holes change the coefficient by 10 μV/K or more up to 10²¹ per cm³ at 300 K, up to 10²¹ at 600 K and up to 10²¹ at 900 K, and the second set's often at heavier doping and lower temperature too. Those values hang on the overlap, and on giving electrons and holes the same relaxation time. r²SCAN can close a real gap. HSE06 gives these bands no gap.", "The bands have an overlap of 0.88 eV, against an overlap of 0.70 eV without spin–orbit coupling. A narrow gap or an overlap can change much with the method, and these results with it.", "Within 0.3 eV of their top, the valence bands have maxima at Γ (one valley).", "If the real crystal has a gap, even HSE06 may leave it too narrow or closed, since the structure was relaxed without one, which can move the bonds that set it.", "The undoped values hang on the overlap, and the coefficient above all on the assumption that electrons and holes have the same relaxation time.", "The highest power factor is sought among the dopings of 10¹⁷ to 10²¹ per cm³ that give the coefficient the carriers' own sign, and leave the Fermi level within 0.5 eV of the overlap. At 300, 600 and 900 K it is still rising at one of those limits. At 300, 600 and 900 K its coefficient is under 100 μV/K in size, so the carriers' own conduction of heat would leave a poor thermoelectric.", "The remaining notes are on the crystal's structure and ground state.", "Its volume ends 9% smaller than in the measured structure from which it began, which is beyond the usual error."]}, "run_times": {"this_property": ["r²SCAN single point, 2 runs (3 atoms): 4 s (5×5×5 k-mesh) and 8 s (15×15×15 k-mesh) on 4 vCPUs (AMD EPYC).", "r²SCAN single point with band energies, 3 runs (3 atoms, 9×9×9 k-mesh): from 7 s (bands at 12 k-points) to 11 s (bands at 332 k-points) on 4 vCPUs (AMD EPYC), summing to 28 s.", "r²SCAN+SOC single point with band energies, 2 runs (3 atoms, 9×9×9 k-mesh): 12 s (bands at 29 k-points) and 19 s (bands at 119 k-points) on 4 vCPUs (AMD EPYC).", "r²SCAN+SOC single point with band energies, 2 runs (3 atoms, 9×9×9 k-mesh): 10 s (bands at 246 k-points) and 11 s (bands at 248 k-points) on 16 vCPUs (AMD EPYC).", "BoltzTraP2, band interpolation and Boltzmann transport (3 atoms, 10 bands, 606 irreducible k-points): 31 s on 4 vCPUs (AMD EPYC).", "BoltzTraP2, band interpolation and search for valleys (3 atoms, 10 bands, 606 irreducible k-points): 28 s on 4 vCPUs (AMD EPYC).", "Together these used 14 vCPU-minutes."]}}